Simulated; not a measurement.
{"formula": "WO(AsO4)", "space_group": "C2/c", "property": "Bader charges", "method": {"name": "r²SCAN+U (U = 3 eV on W), with Bader's analysis of the density", "program": "our DFT code", "known_error": "In our tests on over 100 crystals, our DFT code's and VASP's mean charges of an element differed by 0.01 e in the median, and by about 0.3 e at most, in perchlorates, where our DFT code's match a calculation with all the electrons."}, "notes": ["Sites are numbered by element in the order of the structure's list, and are given only where an element's atoms differ by 0.05 e or more.", "A Bader charge is not an oxidation state: in a salt it's usually smaller, and in an alloy it also counts how the atoms share the space.", "Our own script averages the atoms' charges, and gives any maximum of the density on a bond between two like atoms of a non-metal or metalloid to those atoms.", "The values leave out spin–orbit coupling.", "The remaining notes are on the crystal's structure and ground state.", "The gap in r²SCAN+U may be too narrow, but a U on Mo or W can also open a gap in a crystal that is really a metal.", "The magnetic orders were compared without spin–orbit coupling, which is strong on W, and can change which is lowest.", "r²SCAN+U can choose the wrong magnetic order, or give one to a crystal that really has none.", "A U can give moments to a compound with one d electron that really has none, as it does the metal SrVO₃, and VO₂, whose ions really pair."], "values": {"mean_charges_e": {"W": 3.0, "As": 2.89, "O": -1.18}, "charges_of_unlike_sites_e": {"O1": -1.13, "O2": -1.2, "O3": -1.18}, "mean_basin_volumes_Å3": {"W": 9.7, "As": 7.6, "O": 14.9}}, "structure": {"cell": {"a": 7.655, "b": 7.488, "c": 7.416, "beta": 120.37}, "sites": [["W", "4a", 0, 0, 0], ["As", "4e", 0, 0.3862, 0.25], ["O", "4e", 0, 0.9478, 0.25], ["O", "8f", 0.0261, 0.259, 0.4499], ["O", "8f", 0.1996, 0.4749, 0.8403]], "relaxed_in": "r²SCAN+U (U = 3 eV on W)", "starting_structure": "a calculated one from the Alexandria database"}, "ground_state": {"method": "r²SCAN+U", "program": "our DFT code", "energy_above_hull_meV_per_atom": 88, "magnetic_order": "antiferromagnetic"}, "run_times": {"this_property": ["Our DFT code, r²SCAN+U single point with Bader charges (14 atoms, 200 k-points, spin-polarised): 35 s on 16 vCPUs (AMD EPYC)."]}}